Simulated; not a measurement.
{"formula": "Cs4PuF7", "space_group": "C2/m", "property": "refractive index and optical absorption", "method": {"name": "r²SCAN by independent particles, moved to HSE06's gap, without excitons, local fields, phonons or spin–orbit coupling", "program": "dft", "known_error": "We have no test on magnets, and in our tests on 54 other crystals with direct gaps over 1.2 eV, it missed the refractive index measured below the gap by 3% on average."}, "notes": ["Spin–orbit coupling, which is left out, splits a partly filled f shell, and may change the gap and this spectrum markedly.", "The onsets share the error of HSE06's gap. We have no test on such magnets, and in our tests on four magnetic dioxides of actinides HSE06 missed the measured gap by 0.3 eV on average.", "Coordinates of k are in the reciprocal axes of the conventional cell.", "The remaining notes are on the crystal's structure and ground state.", "A partly filled 5f shell has several states in r²SCAN, and a calculation can end in one that is up to 0.1 eV per atom above the lowest, with another gap and another ranking of the magnetic orders.", "r²SCAN puts the filled 5f levels of plutonium too high and the empty ones too low, so the real gap may be much wider than r²SCAN's, as it was by 1.5 to 2 eV in our tests of three dioxides.", "With spin–orbit coupling a gap in r²SCAN is usually too narrow, so it needn't be nearer the real one than the gap without.", "r²SCAN can choose the wrong magnetic order, or give one to a crystal that really has none."], "caution": "Some of these results are doubtful; see the notes after them.", "structure": {"cell": {"a": 22.012, "b": 4.642, "c": 6.632, "beta": 108.52}, "sites": [["Cs", "4i", 0.2972, 0, 0.8143], ["Cs", "4i", 0.4104, 0, 0.4584], ["Pu", "2a", 0, 0, 0], ["F", "2b", 0, 0.5, 0], ["F", "4i", 0.0464, 0, 0.7433], ["F", "4i", 0.0994, 0, 0.2455], ["F", "4i", 0.2812, 0, 0.2463]], "relaxed_in": "r²SCAN", "starting_structure": "a calculated one from the Alexandria database"}, "values": {"refractive_index_at_long_wavelengths": 1.47, "electronic_permittivity": 2.16, "refractive_index_at_589_nm": 1.48, "refractive_index_at_589_nm_by_polarisation": {"along b": 1.47, "nearly perpendicular to the ab plane": 1.48, "at 8° from a": 1.49}, "birefringence_at_long_wavelengths": 0.014, "birefringence_at_589_nm": 0.013, "abbe_number": 63, "onset_of_direct_absorption_at_1_per_μm_eV": 3.57, "onset_above_band_gap_eV": 0.3, "onset_of_direct_absorption_at_10_per_μm_eV": 9.23, "direct_absorption_at_589_nm_per_μm": 0, "efficiency_of_an_ideal_solar_cell_0.5_μm_thick_by_direct_absorption_percent": 0.4}, "ground_state": {"method": "r²SCAN", "program": "dft", "energy_above_hull_meV_per_atom": 73, "magnetic_order": "ferromagnetic", "kind_of_order_is_decided_in_this_method": false}, "notes_on_the_results": {"notes": ["Every transition is moved up by 1.91 eV, which makes the least direct gap 3.27 eV, as in HSE06. That is also its band gap.", "The transition across r²SCAN's least direct gap, at the zone-boundary point k = (0.5, 0.5, 0), is forbidden or nearly so: its Kane energy 2|p|²/m is under 0.01 eV. No transition at that point up to 3.0 eV higher has a mean Kane energy of 1 eV.", "Some polarisation reaches 1 per μm at 3.51 eV, but from 3.70 to 5.20 eV none does, and only at 5.37 eV do they all. The first polarisation lies along b and the last nearly perpendicular to the bc plane, 90° apart. In between, the strongest absorption falls back to 0.04 per μm, at 3.75 eV.", "Up to 10 eV, the mean ε₂, smoothed by 0.1 eV, has peaks of 0.34 at 6.3 eV and 0.99 at 9.6 eV.", "The shift exceeds the gap that it corrects, so the strength of the absorption near the edge is uncertain. Where that absorption is strong, the index is uncertain too, even at long wavelengths. In a magnet one shift for all transitions is crude, and those within an ion's own shell, which colour many such crystals, are missing. With Pu, spin–orbit coupling could lower the edge by anything from almost nothing to about 1.2 eV, and no value from this spectrum is corrected for that. If p, d or f levels of Pu form a band edge, spin–orbit coupling mixes them, which can brighten a weak or forbidden transition, though not one that parity forbids, and can shrink the spread between polarisations. r²SCAN misplaces the f levels of Pu, so the transitions from or to them are unreliable.", "A weaker band lies below the main absorption, and the onset at 1 per μm may be either's.", "The remaining notes are on the crystal's structure and ground state.", "The ground state's moments on plutonium are the spins alone, without the orbital moments that spin–orbit coupling brings. The real moments on plutonium, and their order, may be quite different, or they may vanish.", "The magnetic order is undecided, since the lowest states are too close to rank with confidence.", "The gap depends on the order: in r²SCAN and on the same k-points, another state, with opposed spins and no net moment, has a gap that is 0.09 eV wider."]}, "run_times": {"this_property": ["HSE06 single point with band energies, 2 runs (12 atoms, 25 k-points, bands at 5 k-points, spin-polarised): 3.4 to 4.8 min each on 16 vCPUs (Intel Xeon).", "PBEsol+U single point, 2 runs (12 atoms, 15 k-points, spin-polarised): 13 to 15 s each on 4 vCPUs (Intel Xeon).", "PBEsol+U search for the lowest filling of the orbitals (12 atoms, 15 k-points, spin-polarised, light settings): 40 s on 4 vCPUs (Intel Xeon).", "r²SCAN single point with independent-particle optics, 2 runs (12 atoms, 120 k-points, spin-polarised): 53 s (1 k-point for the optics, 31 empty bands) and 11 min (70 empty bands, k·p interpolation between the k-points) on 16 vCPUs (Intel Xeon).", "Together these used 5.5 vCPU-hours."]}}